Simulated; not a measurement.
{"formula": "K2HgUI6", "space_group": "R3", "property": "refractive index and optical absorption", "method": {"name": "r²SCAN+U by independent particles, moved to HSE06's gap, without excitons, local fields, phonons or spin–orbit coupling", "program": "dft", "known_error": "We have no test on magnets, and in our tests on 54 other crystals with direct gaps over 1.2 eV, it missed the refractive index measured below the gap by 3% on average."}, "notes": ["Spin–orbit coupling, which is left out, splits a partly filled f shell, and may change the gap and this spectrum markedly.", "The onsets share the error of HSE06's gap. We have no test on such magnets, and in our tests on four magnetic dioxides of actinides HSE06 missed the measured gap by 0.3 eV on average.", "Coordinates of k are in the reciprocal axes of the conventional cell.", "The remaining notes are on the crystal's structure and ground state.", "The ground state's moments on uranium are the spins alone, without the orbital moments that spin–orbit coupling brings. The real moments on uranium, and their order, may be quite different, or they may vanish.", "In our tests on UO₂, CeO₂ and CeF₃, the gap in r²SCAN+U was about 1 to 3 eV too narrow (against the measured gaps in Chen and Kaltsoyannis, J. Phys. Chem. C 126, 11426, 2022; Lukens et al., Chemical Science, 2023; and Itoh et al., Journal of Luminescence, 2009).", "With spin–orbit coupling a gap in r²SCAN+U is usually too narrow, so it needn't be nearer the real one than the gap without.", "r²SCAN+U can choose the wrong magnetic order, or give one to a crystal that really has none."], "caution": "The crystal's structure or ground state is in some doubt; see the notes after the results.", "structure": {"cell": {"a": 8.567, "c": 24.279}, "sites": [["K", "3a", 0, 0, 0], ["K", "3a", 0, 0, 0.4764], ["Hg", "3a", 0, 0, 0.161], ["U", "3a", 0, 0, 0.6587], ["I", "9b", 0.022, 0.7262, 0.5847], ["I", "9b", 0.0548, 0.372, 0.3985]], "relaxed_in": "r²SCAN+U (U = 1 eV on uranium)", "starting_structure": "a calculated one from the Alexandria database"}, "values": {"refractive_index_at_long_wavelengths": 1.86, "electronic_permittivity": 3.48, "refractive_index_at_589_nm": 2.09, "refractive_index_at_589_nm_by_polarisation": {"across c": 2.08, "along c": 2.1}, "birefringence_at_long_wavelengths": 0.016, "birefringence_at_589_nm": 0.02, "abbe_number": null, "onset_of_direct_absorption_at_1_per_μm_eV": 2.04, "onset_above_band_gap_eV": 0.13, "onset_of_direct_absorption_at_10_per_μm_eV": 3.56, "direct_absorption_at_589_nm_per_μm": 2.2, "efficiency_of_an_ideal_solar_cell_0.5_μm_thick_by_direct_absorption_percent": 16.2}, "ground_state": {"method": "r²SCAN+U", "program": "dft", "energy_above_hull_meV_per_atom": 83, "magnetic_order": "ferromagnetic", "kind_of_order_is_decided_in_this_method": false}, "notes_on_the_results": {"notes": ["Every transition is moved up by 0.92 eV, which makes the least direct gap 1.98 eV, as in HSE06. The band gap in HSE06 is 1.91 eV, and without phonons nothing is absorbed between the two.", "The transition across r²SCAN+U's least direct gap, at the zone-boundary point k = (0, 0, 1.5), is forbidden or nearly so: its Kane energy 2|p|²/m is under 0.01 eV. The first transition at that point whose mean Kane energy is 1 eV or more lies 2.12 eV higher.", "The polarisations' onsets lie close together: their spread, from where one reaches 1 per μm to where all do, is 0.01 eV.", "Up to 9 eV, the mean ε₂, smoothed by 0.1 eV, has 6 peaks, of which the lowest in energy and the most prominent are 0.84 at 2.2 eV, 0.64 at 2.9 eV, 2.0 at 4.6 eV and 4.1 at 5.8 eV.", "Light of 589 nm lies above the direct gap, so the index there is the real part of a complex one, which we haven't tested and which can change fast with the wavelength. The mean index doesn't rise from 656 nm to 486, where it is 1.99 and 1.95, so it has no Abbe number.", "Sunlight (AM1.5G) offers 16.7 mA/cm² above the band gap of 1.91 eV, of which a film 500 nm thick on a mirror, with no reflection at its front, absorbs 11.0 by direct transitions. With only the radiative loss of a perfect absorber with that gap, a film's efficiency would be 16.2%.", "In a magnet one shift for all transitions is crude, and those within an ion's own shell, which colour many such crystals, are missing. With uranium, spin–orbit coupling could lower the edge by anything from almost nothing to about 1.2 eV, and no value from this spectrum is corrected for that. If p, d or f levels of Hg, uranium and I form a band edge, spin–orbit coupling mixes them, which can brighten a weak or forbidden transition, though not one that parity forbids. r²SCAN+U misplaces the f levels of uranium, so the transitions from or to them are unreliable.", "The remaining notes are on the crystal's structure and ground state.", "The magnetic order is undecided, since the lowest states are too close to rank with confidence. The spins lie 8.6 Å or more apart and hardly couple, so they would be paramagnetic at all but the lowest temperatures.", "The gap depends on the order: in r²SCAN+U and on the same k-points, another state, with opposed spins and no net moment, has a gap that is 0.12 eV wider."]}, "run_times": {"this_property": ["HSE06 single point with band energies (10 atoms, 16 k-points, bands at 2 k-points, spin-polarised): 16 min on 16 vCPUs (Intel Xeon).", "HSE06 single point with band energies (10 atoms, 16 k-points, bands at 2 k-points, spin-polarised): 3.1 min on 32 vCPUs (Intel Xeon).", "PBEsol+U single point, 2 runs (10 atoms, 9 k-points, spin-polarised): 15 to 61 s each on 4 vCPUs (Intel Xeon).", "PBEsol+U search for the lowest filling of the orbitals (10 atoms, 9 k-points, spin-polarised, light settings): 77 s on 4 vCPUs (Intel Xeon).", "r²SCAN+U single point with independent-particle optics, 2 runs (10 atoms, 98 k-points, spin-polarised): 88 s (1 k-point for the optics, 33 empty bands) and 11 min (95 empty bands, k·p interpolation between the k-points) on 16 vCPUs (Intel Xeon).", "Together these used 9.4 vCPU-hours."]}}